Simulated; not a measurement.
{"formula": "CsV2O4(IO3)3", "space_group": "Ima2", "property": "effective masses", "method": {"name": "r²SCAN without spin–orbit coupling or phonons, as the bare bands' conductivity masses, averaged over each edge's carriers at 300 K", "program": "The DFT code and BoltzTraP2 26.3.1"}, "notes": ["A carrier's mass is the harmonic mean over directions.", "The distance to the next band is the least at one k-point, among the states within 0.1 eV of the edge.", "Coordinates of k are in the reciprocal axes of the conventional cell.", "The remaining notes are on the crystal's structure and ground state.", "The gap in r²SCAN is typically 20 to 30% too narrow, by our tests."], "caution": "Some of these results are doubtful; see the notes after them.", "values": {"electron_mass_mₑ": 7.3, "electron_masses_by_direction_mₑ": {"along a": 4.7, "along b": 8.0, "along c": 14}, "electron_density_of_states_mass_mₑ": 7.8, "effective_density_of_conduction_states_at_300_K_per_cm3": 5.5e+20, "conduction_bottom_at": "near k = (0.83, 0, 0)", "distance_to_the_next_conduction_band_eV": 0.0, "hole_mass_mₑ": 1.5, "hole_masses_by_direction_mₑ": {"along c": 0.54, "along a": 7.0, "along b": 14}, "hole_density_of_states_mass_mₑ": 3.8, "effective_density_of_valence_states_at_300_K_per_cm3": 1.8e+20, "valence_top_at": "near k = (0.83, 0, 0)", "distance_to_the_next_valence_band_eV": 0.0}, "structure": {"cell": {"a": 13.883, "b": 10.477, "c": 8.155}, "sites": [["Cs", "4b", 0.25, 0.1087, 0.0002], ["V", "8c", 0.129, 0.0169, 0.492], ["I", "4b", 0.25, 0.7312, 0.2198], ["I", "8c", 0.0075, 0.2446, 0.2661], ["O", "4a", 0, 0, 0.5299], ["O", "4b", 0.25, 0.5134, 0.9119], ["O", "4b", 0.25, 0.6718, 0.4256], ["O", "8c", 0.0198, 0.1662, 0.9524], ["O", "8c", 0.0979, 0.6454, 0.8082], ["O", "8c", 0.1041, 0.123, 0.3005], ["O", "8c", 0.1517, 0.1276, 0.6227], ["O", "8c", 0.1491, 0.6286, 0.1467]], "relaxed_in": "r²SCAN", "starting_structure": "a measured one from the Crystallography Open Database"}, "ground_state": {"method": "r²SCAN", "program": "dft", "energy_above_hull_meV_per_atom": 0, "magnetic_order": "none"}, "notes_on_the_results": {"on_the_method": {"known_error": "We have no test on bands as narrow as its electrons', whose masses depend strongly on the functional, and whose real carriers often hop as small polarons, while in our tests the holes' masses of nine semiconductors were 13% off HSE06's."}}, "run_times": {"this_property": ["r²SCAN single point with band energies, 5 runs (38 atoms, 3×3×3 k-mesh): from 25 s (bands at 24 k-points) to 4.3 min (bands at 320 k-points) on 16 vCPUs (AMD EPYC), summing to 12 min.", "r²SCAN single point with band energies (38 atoms, 3×3×3 k-mesh, bands at 1 k-point): 37 s on 4 vCPUs (Intel Xeon).", "BoltzTraP2, band interpolation and Boltzmann transport (38 atoms, 5 bands, 389 irreducible k-points): 2 s on 4 vCPUs (AMD EPYC).", "Together these used 3.2 vCPU-hours."]}}